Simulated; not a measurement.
{"subject": "A step of wet etching: the Si–Si bond of SiH(OH)₂–SiH₃, attacked in water by F⁻ with NH₄⁺, with 3 further water molecules", "context": "The cluster is a free molecule that stands for one site of silicon, with no lattice to hold it. The etchant is met in ammonium fluoride. Clusters and etchants are crossed systematically, so this needn't be a workable etch, and one step's rate isn't a film's etch rate.", "cluster_smiles": "O[SiH:1](O)[SiH3:2]", "etchant_smiles": "[F-:3].[NH4+]", "numbered_atoms": "1 is the centre, 2 leaves it, and 3 or an atom like it attacks. Protons on N, O, S and halogens are free to move, so the names are of the starting forms.", "total_charge": 0, "method": {"search": "A learned potential (OrbMol-v2), with a correction for the solvent that we fitted to DFT, searched at random for the complexes, intermediates and saddles, with protons passing directly or by way of the other molecules. It kept only paths on which the named etchant breaks the named bond, though a water may bind the centre too, and which leave the cluster's other bonds whole. So an attack by another of the molecules, on another bond or on a capping group may be faster. Most of that search ran on a quicker network that we taught to copy the potential, which then refined the lowest. All structures are closed shells, so no path by way of radicals, or of the solid's own electrons and holes, was searched.", "structures_and_vibrations": "B3LYP-D4 in PySCF, in a C-PCM continuum of water with SMD's radii (but at least 2 Å for metals), then converged the lowest candidates, followed each saddle downhill to both its ends by relaxations in short steps, and gave the vibrations, by differences of its forces. Its basis is def2-SVP on H to F, and def2-TZVP on heavier atoms without the main groups' f functions, with diffuse functions on N, chalcogens and halogens. Every structure, vibration and energy here is from DFT or beyond. ", "energies": "Final energies are single points by PySCF, in the def2-TZVPD basis with density fitting, in SMD's continuum of water at 25 °C, with SMD18's radii for Br and I and at least 2 Å for each metal. Elements past Kr have def2's scalar-relativistic core potentials, and there is no other relativity, no spin–orbit coupling and no counterpoise correction. The second continuum is C-PCM, with 1.2 times the van der Waals radii (1.32 Å for H, and at least 2.4 Å for metals) and no surface tensions. The values in a vacuum are on the same structures. There most ions with two or more negative charges don't bind their last electrons, which only the basis holds in. CCSD(T) is a composite estimate of its basis limit in a vacuum, with ωB97M-V's solvation energy added: Hartree–Fock in quadruple zeta, MP2's correlation extrapolated from triple and quadruple zeta (both by PySCF), and Psi4's DLPNO-CCSD(T) less its local MP2 in triple zeta, with its normal cut-offs, but for a tight one on pairs and looser ones on triples. The bases are jun-cc-pV(n+d)Z for H, B to F and Al to Cl, cc-pwCVnZ for the d block, and aug-cc-pwCVnZ less its highest diffuse shell for the heavier p block, with core potentials from Cu on. The d block's outer cores and the heavier p block's d shells are correlated, and other cores are frozen. On 14 small reactions of ours, the local approximation was 0.014 eV (0.6% of their mean size) from canonical CCSD(T) on average, and at most 0.04 eV (3%), and bound every complex a little too weakly. ωB97M-V was repeated in def2-QZVPPD, as a check of the basis. Psi4 repeated ωB97M-V as a second code, with PCMSolver's IEF-PCM on the same spheres, in the median of five tilings. It began from PySCF's orbitals in a small basis, and took from PySCF SMD's surface tensions and any core potentials' integrals.", "charges_and_bond_orders": "Charges, Wiberg's bond orders (both in intrinsic atomic orbitals) and frontier levels are ωB97M-V's in SMD. Atoms are numbered by their lines in that point's own structure, and angles are in degrees.", "free_energies": "A free energy adds to each method's energy the zero-point and thermal terms of a rigid rotor and harmonic oscillator, with Grimme's free-rotor entropy for soft modes, at 1 mol/L. Each state is the lowest arrangement that was found for it, with no symmetry number or entropy of conformers, so values are for one bond. Changes of conformer and of hydrogen bonds, the moves of protons away from an intermediate's centre or within the reactants' and products' complexes, and a metal's uptake of water are all taken to be fast.", "barriers_and_rates": "The barrier is the largest rise in free energy along the path, from the separate reactants, their complex, or any intermediate that is reached before that rise's top. B3LYP-D4, with estimated thermal terms, judges which minima off the path are so reached. But where such a minimum seemed deep enough to raise the barrier, and its way in lay within about 30 kJ/mol of that top, ωB97M-V at 25 °C settles it for all methods. Every method's barrier is along the path that is lowest by ωB97M-V, which needn't be its own lowest. Rates are Eyring's, with no tunnelling or recrossing. The continuum is that of pure water at 25 °C at every temperature, which is a rough stand-in for a hot or concentrated bath, and its own entropy is counted in the energy. Bringing molecules together costs a gas's entropy here, so a barrier from the separate reactants probably grows too fast with temperature, by roughly 15 kJ/mol in 100 K, and these rates give no reliable activation energy."}, "known_errors": "These calculations missed their check against measurements, in every method. On 31 measured rates of molecules in water, ωB97M-V's barriers are 13 kJ/mol (17%) off on average, which is over a hundredfold in rate. It orders 49 of 53 clearly different pairs of molecules' rates rightly, but its differences are about as far off as the measured ones are large. Against 19 etch rates of Si, Ge and their compounds, each taken as one site's barrier, it's 27 kJ/mol (30%) off, and orders only 16 of 21 clear pairs rightly, so it doesn't predict selectivities. Its 22 activation energies are 30 kJ/mol (51%) too low on average. No molecule tested an oxidation, fluoride's attack on Si, or any bond of Si or Ge but Si–O, and nothing tested HfO₂, ZrO₂, a low-k film or any III–V compound but AlN. For Si–Si and Si–H bonds, ωB97M-V's barriers are 4 kJ/mol (5%) off on average against five etch rates of silicon, in baths with no oxidant. In our own tests, three new searches in place of the one, with an earlier and less thorough way of following them up, moved 102 barriers by 4 kJ/mol (6%) on average, 13 of them by over 10, and by at most 26. Converging and vibrating the structures again in a triple-zeta basis on every atom moved 21 smaller cases' barriers by 1.2 kJ/mol (1.4%) on average, and by at most 4. The forces leave out the grid's response. Adding it, on a finer grid, moved 34 structures' free energies by 0.3 kJ/mol on average (0.4% of a typical barrier), and by at most 3.", "separate_reactants": {"about": "The zero of every level is the cluster alone at 1 mol/L, and the etchant together with its waters at 1 mol/L, each in the continuum. That leaves out the coming together of F⁻ and NH₄⁺ from a dilute bath, whose free energy is −6 kJ/mol by ωB97M-V at 1 mol/L, from three waters round each. The etchant's waters are arranged as in a further search, for forms with fewer hydrogen bonds, whose softer vibrations lower the free energy. ", "cluster": {"centre": "Si2", "centre's_charge": 1.24, "centre's_neighbours": [{"atoms": "Si2–Si4", "group": "SiH₃, which leaves", "length_ang": 2.342, "bond_order": 0.96, "charge": 0.35}, {"atoms": "Si2–O1", "group": "OH", "length_ang": 1.658, "bond_order": 0.75, "charge": -0.92, "hydrogen_bonds_accepted": 0, "angle_from_the_leaving_atom": 106}, {"atoms": "Si2–O3", "group": "OH", "length_ang": 1.658, "bond_order": 0.75, "charge": -0.92, "hydrogen_bonds_accepted": 0, "angle_from_the_leaving_atom": 106}, {"atoms": "Si2–H6", "group": "H", "length_ang": 1.486, "bond_order": 0.87, "charge": -0.21, "angle_from_the_leaving_atom": 115}], "highest_filled_eV": -10.141, "lowest_empty_eV": 0.832}, "etchant_with_its_waters": {"molecules": "F⁻ + NH₄⁺ + 3 H₂O", "highest_filled_eV": -11.274, "imaginary_modes_counted_as_real_per_cm": ["50i", "33i", "23i", "15i"]}}, "mechanism": "associative: the centre takes a new group, and the bond breaks afterwards", "lowest_path_found": [{"point": "the reactants' complex", "molecules": "Si₂H₆O₂ + F⁻ + NH₄⁺ + 3 H₂O", "free_energy_at_25_C_kJ_per_mol": {"ωB97M-V": 23.0, "PBE0-D3(BJ)": 12.3, "r²SCAN-D4": 11.4, "LC-ωPBE-D3(BJ)": 24.3, "CCSD(T)": 27.8, "ωB97M-V in C-PCM": 15.5}, "energy_without_thermal_terms_by_ωB97M-V_kJ_per_mol": -55.5, "centre": "Si2", "centre's_charge": 1.23, "centre's_neighbours": [{"atoms": "Si2–Si4", "group": "SiH₃, which leaves", "length_ang": 2.358, "bond_order": 0.92, "charge": 0.29}, {"atoms": "Si2–O1", "group": "OH", "length_ang": 1.642, "bond_order": 0.79, "charge": -0.95, "hydrogen_bonds_accepted": 0, "angle_from_the_leaving_atom": 111}, {"atoms": "Si2–O3", "group": "OH", "length_ang": 1.658, "bond_order": 0.75, "charge": -0.91, "hydrogen_bonds_accepted": 1, "angle_from_the_leaving_atom": 110}, {"atoms": "Si2–H11", "group": "H", "length_ang": 1.483, "bond_order": 0.89, "charge": -0.19, "angle_from_the_leaving_atom": 112}]}, {"point": "saddle 1", "what": "Between the two ends of its descents, Si2–F5 forms.", "unstable_mode_per_cm": "55i", "that_mode_mostly_changes": ["Si2–F5"], "free_energy_at_25_C_kJ_per_mol": {"ωB97M-V": 46.7, "PBE0-D3(BJ)": 48.8, "r²SCAN-D4": 45.8, "LC-ωPBE-D3(BJ)": 53.9, "CCSD(T)": 55.8, "ωB97M-V in C-PCM": 42.6}, "energy_without_thermal_terms_by_ωB97M-V_kJ_per_mol": -34.7, "centre": "Si2", "centre's_charge": 1.23, "centre's_neighbours": [{"atoms": "Si2–Si4", "group": "SiH₃, which leaves", "length_ang": 2.338, "bond_order": 0.93, "charge": 0.33}, {"atoms": "Si2–O1", "group": "OH", "length_ang": 1.686, "bond_order": 0.68, "charge": -0.88, "hydrogen_bonds_accepted": 1, "angle_from_the_leaving_atom": 119}, {"atoms": "Si2–O3", "group": "OH", "length_ang": 1.696, "bond_order": 0.68, "charge": -0.94, "hydrogen_bonds_accepted": 0, "angle_from_the_leaving_atom": 100}, {"atoms": "Si2–F5", "group": "F", "length_ang": 2.256, "bond_order": 0.18, "charge": -0.68, "hydrogen_bonds_accepted": 2, "angle_from_the_leaving_atom": 76}, {"atoms": "Si2–H11", "group": "H", "length_ang": 1.481, "bond_order": 0.86, "charge": -0.21, "angle_from_the_leaving_atom": 119}]}, {"point": "intermediate 1", "what": "an adduct", "molecules": "Si₂H₆O₂F⁻ + NH₄⁺ + 3 H₂O", "free_energy_at_25_C_kJ_per_mol": {"ωB97M-V": 34.8, "PBE0-D3(BJ)": 36.0, "r²SCAN-D4": 34.5, "LC-ωPBE-D3(BJ)": 42.5, "CCSD(T)": 42.5, "ωB97M-V in C-PCM": 26.0}, "energy_without_thermal_terms_by_ωB97M-V_kJ_per_mol": -48.3, "centre": "Si2", "centre's_charge": 1.26, "centre's_neighbours": [{"atoms": "Si2–Si4", "group": "SiH₃, which leaves", "length_ang": 2.36, "bond_order": 0.9, "charge": 0.28}, {"atoms": "Si2–O1", "group": "OH", "length_ang": 1.765, "bond_order": 0.57, "charge": -0.91, "hydrogen_bonds_accepted": 1, "angle_from_the_leaving_atom": 93}, {"atoms": "Si2–O3", "group": "OH", "length_ang": 1.707, "bond_order": 0.66, "charge": -0.89, "hydrogen_bonds_accepted": 1, "angle_from_the_leaving_atom": 123}, {"atoms": "Si2–F5", "group": "F", "length_ang": 1.855, "bond_order": 0.37, "charge": -0.65, "hydrogen_bonds_accepted": 1, "angle_from_the_leaving_atom": 84}, {"atoms": "Si2–H11", "group": "H", "length_ang": 1.488, "bond_order": 0.85, "charge": -0.23, "angle_from_the_leaving_atom": 121}]}, {"point": "saddle 2", "what": "Between the two ends of its descents, Si2–Si4 breaks.", "unstable_mode_per_cm": "130i", "that_mode_mostly_changes": ["Si2–Si4"], "free_energy_at_25_C_kJ_per_mol": {"ωB97M-V": 57.5, "PBE0-D3(BJ)": 60.0, "r²SCAN-D4": 57.2, "LC-ωPBE-D3(BJ)": 82.5, "CCSD(T)": 66.9, "ωB97M-V in C-PCM": 46.9}, "energy_without_thermal_terms_by_ωB97M-V_kJ_per_mol": -17.9, "centre": "Si2", "centre's_charge": 1.62, "centre's_neighbours": [{"atoms": "Si2–Si4", "group": "SiH₃, which leaves", "length_ang": 3.163, "bond_order": 0.27, "charge": -0.24}, {"atoms": "Si2–O1", "group": "OH", "length_ang": 1.662, "bond_order": 0.71, "charge": -0.89, "hydrogen_bonds_accepted": 1, "angle_from_the_leaving_atom": 82}, {"atoms": "Si2–O3", "group": "OH", "length_ang": 1.639, "bond_order": 0.76, "charge": -0.91, "hydrogen_bonds_accepted": 1, "angle_from_the_leaving_atom": 86}, {"atoms": "Si2–F5", "group": "F", "length_ang": 1.649, "bond_order": 0.56, "charge": -0.62, "hydrogen_bonds_accepted": 0, "angle_from_the_leaving_atom": 175}, {"atoms": "Si2–H11", "group": "H", "length_ang": 1.465, "bond_order": 0.84, "charge": -0.2, "angle_from_the_leaving_atom": 76}], "other_imaginary_modes_counted_as_real_per_cm": ["14i"]}, {"point": "intermediate 2", "what": "an intermediate with the bond broken and a new group on the centre", "molecules": "SiH₃O₂F + SiH₃⁻ + NH₄⁺ + 3 H₂O", "free_energy_at_25_C_kJ_per_mol": {"ωB97M-V": 36.7, "PBE0-D3(BJ)": 35.7, "r²SCAN-D4": 30.5, "LC-ωPBE-D3(BJ)": 60.9, "CCSD(T)": 43.6, "ωB97M-V in C-PCM": 24.5}, "energy_without_thermal_terms_by_ωB97M-V_kJ_per_mol": -35.3, "centre": "Si2", "centre's_charge": 1.73, "centre's_neighbours": [{"atoms": "Si2–Si4", "group": "SiH₃, which leaves", "length_ang": 4.204, "bond_order": 0, "charge": -0.26}, {"atoms": "Si2–O1", "group": "OH", "length_ang": 1.631, "bond_order": 0.76, "charge": -0.92, "hydrogen_bonds_accepted": 1, "angle_from_the_leaving_atom": 45}, {"atoms": "Si2–O3", "group": "OH", "length_ang": 1.619, "bond_order": 0.82, "charge": -0.94, "hydrogen_bonds_accepted": 0, "angle_from_the_leaving_atom": 86}, {"atoms": "Si2–F5", "group": "F", "length_ang": 1.622, "bond_order": 0.61, "charge": -0.6, "hydrogen_bonds_accepted": 0, "angle_from_the_leaving_atom": 148}, {"atoms": "Si2–H11", "group": "H", "length_ang": 1.467, "bond_order": 0.85, "charge": -0.21, "angle_from_the_leaving_atom": 93}]}, {"point": "saddle 3", "what": "Between the two ends of its descents, H12 moves from O3 to Si4.", "unstable_mode_per_cm": "664i", "that_mode_mostly_changes": ["Si4–H12", "O3–H12"], "free_energy_at_25_C_kJ_per_mol": {"ωB97M-V": 36.1, "PBE0-D3(BJ)": 33.5, "r²SCAN-D4": 26.6, "LC-ωPBE-D3(BJ)": 58.2, "CCSD(T)": 45.3, "ωB97M-V in C-PCM": 26.3}, "energy_without_thermal_terms_by_ωB97M-V_kJ_per_mol": -26.0, "note": "By ωB97M-V, with the thermal terms, it lies under a neighbouring minimum, and so is no barrier from that side.", "centre": "Si2", "centre's_charge": 1.71, "centre's_neighbours": [{"atoms": "Si2–Si4", "group": "SiH₃, which leaves", "length_ang": 4.152, "bond_order": 0, "charge": -0.09}, {"atoms": "Si2–O1", "group": "OH", "length_ang": 1.638, "bond_order": 0.76, "charge": -0.91, "hydrogen_bonds_accepted": 1, "angle_from_the_leaving_atom": 92}, {"atoms": "Si2–O3", "group": "OH", "length_ang": 1.61, "bond_order": 0.85, "charge": -0.96, "hydrogen_bonds_accepted": 1, "angle_from_the_leaving_atom": 40}, {"atoms": "Si2–F5", "group": "F", "length_ang": 1.629, "bond_order": 0.6, "charge": -0.6, "hydrogen_bonds_accepted": 0, "angle_from_the_leaving_atom": 86}, {"atoms": "Si2–H11", "group": "H", "length_ang": 1.468, "bond_order": 0.86, "charge": -0.21, "angle_from_the_leaving_atom": 152}], "other_changing_bonds": [{"atoms": "O3–H12", "length_ang": 1.144, "bond_order": 0.48}, {"atoms": "Si4–H12", "length_ang": 1.947, "bond_order": 0.43}]}, {"point": "the products' complex", "molecules": "SiH₂O₂F⁻ + SiH₄ + NH₄⁺ + 3 H₂O", "free_energy_at_25_C_kJ_per_mol": {"ωB97M-V": -80.3, "PBE0-D3(BJ)": -66.3, "r²SCAN-D4": -81.7, "LC-ωPBE-D3(BJ)": -62.5, "CCSD(T)": -74.2, "ωB97M-V in C-PCM": -90.3}, "energy_without_thermal_terms_by_ωB97M-V_kJ_per_mol": -149.5, "centre": "Si2", "centre's_charge": 1.67, "centre's_neighbours": [{"atoms": "Si2–Si4", "group": "SiH₄, which leaves", "length_ang": 4.08, "bond_order": 0, "charge": 0.57}, {"atoms": "Si2–O1", "group": "O", "length_ang": 1.584, "bond_order": 0.98, "charge": -1.09, "hydrogen_bonds_accepted": 2}, {"atoms": "Si2–O3", "group": "OH", "length_ang": 1.644, "bond_order": 0.75, "charge": -0.94, "hydrogen_bonds_accepted": 0}, {"atoms": "Si2–F5", "group": "F", "length_ang": 1.646, "bond_order": 0.57, "charge": -0.62, "hydrogen_bonds_accepted": 0}, {"atoms": "Si2–H11", "group": "H", "length_ang": 1.477, "bond_order": 0.83, "charge": -0.24}]}], "barrier": {"at_25_C_kJ_per_mol": {"ωB97M-V": 57.5, "PBE0-D3(BJ)": 60.0, "r²SCAN-D4": 57.2, "LC-ωPBE-D3(BJ)": 82.5, "CCSD(T)": 66.9, "ωB97M-V in C-PCM": 46.9}, "range_over_the_methods_kJ_per_mol": 35.6, "that_range_as_percent_of_ωB97M-V's_barrier": 62, "by_ωB97M-V_it_runs": "from the separate reactants to saddle 2", "its_parts_by_ωB97M-V_kJ_per_mol": {"energy_in_a_vacuum": -58.1, "the_continuum": 40.2, "zero_point_energy": 13.4, "thermal_enthalpy": -6.1, "minus_T_times_entropy": 68.1}, "the_same_rise_by_the_structures'_B3LYP-D4_kJ_per_mol": 76.3, "the_same_rise_in_repeats_kJ_per_mol": {"ωB97M-V/def2-QZVPPD": 55.3, "ωB97M-V by Psi4": 57.7}}, "rates": [{"celsius": 25, "barrier_by_ωB97M-V_kJ_per_mol": 57.5, "log10_of_the_rate_per_second_with_1_mol_per_L_of_etchant_with_its_parts_together": {"ωB97M-V": 2.7, "PBE0-D3(BJ)": 2.3, "r²SCAN-D4": 2.8, "LC-ωPBE-D3(BJ)": -1.7, "CCSD(T)": 1.1, "ωB97M-V in C-PCM": 4.6}}, {"celsius": 80, "barrier_by_ωB97M-V_kJ_per_mol": 69.3, "log10_of_the_rate_per_second_with_1_mol_per_L_of_etchant_with_its_parts_together": {"ωB97M-V": 2.6, "PBE0-D3(BJ)": 2.3, "r²SCAN-D4": 2.7, "LC-ωPBE-D3(BJ)": -1.1, "CCSD(T)": 1.2, "ωB97M-V in C-PCM": 4.2}}], "another_path": {"mechanism": "associative: the centre takes a new group, and the bond breaks afterwards", "points": ["the reactants' complex", "saddle 1", "intermediate 1", {"point": "saddle 4", "what": "Between the two ends of its descents, Si2–Si4 breaks and H12 moves from O3 to Si4.", "unstable_mode_per_cm": "118i", "that_mode_mostly_changes": ["Si2–Si4", "Si4–H12"], "free_energy_at_25_C_kJ_per_mol": {"ωB97M-V": 62.1, "PBE0-D3(BJ)": 66.2, "r²SCAN-D4": 62.2, "LC-ωPBE-D3(BJ)": 88.2, "CCSD(T)": 70.5, "ωB97M-V in C-PCM": 50.8}, "energy_without_thermal_terms_by_ωB97M-V_kJ_per_mol": -12.1, "centre": "Si2", "centre's_charge": 1.64, "centre's_neighbours": [{"atoms": "Si2–Si4", "group": "SiH₃, which leaves", "length_ang": 3.192, "bond_order": 0.23, "charge": -0.27}, {"atoms": "Si2–O1", "group": "OH", "length_ang": 1.635, "bond_order": 0.76, "charge": -0.9, "hydrogen_bonds_accepted": 1, "angle_from_the_leaving_atom": 88}, {"atoms": "Si2–O3", "group": "OH", "length_ang": 1.66, "bond_order": 0.71, "charge": -0.9, "hydrogen_bonds_accepted": 1, "angle_from_the_leaving_atom": 81}, {"atoms": "Si2–F5", "group": "F", "length_ang": 1.642, "bond_order": 0.57, "charge": -0.61, "hydrogen_bonds_accepted": 0, "angle_from_the_leaving_atom": 172}, {"atoms": "Si2–H11", "group": "H", "length_ang": 1.466, "bond_order": 0.84, "charge": -0.2, "angle_from_the_leaving_atom": 72}], "other_changing_bonds": [{"atoms": "Si4–H12", "length_ang": 2.657, "bond_order": 0.05}]}, "the products' complex"], "barrier_at_25_C_kJ_per_mol": {"ωB97M-V": 62.1, "PBE0-D3(BJ)": 66.2, "r²SCAN-D4": 62.2, "LC-ωPBE-D3(BJ)": 88.2, "CCSD(T)": 70.5, "ωB97M-V in C-PCM": 50.8}}, "net_reaction": {"about": "That bond's reaction with the neutral reagent, between separate molecules in the continuum with no explicit water, each at 1 mol/L but for water, which is pure. Against eight measured equilibria, ωB97M-V's net reactions are 28 kJ/mol (109%) too favourable for the four in which HF replaces a borate's OH, and 6 (47%) off on average for the rest. Against the NBS tables (Wagman et al., J. Phys. Chem. Ref. Data 11, Suppl. 2, 1982), ωB97M-V in SMD hydrates a lone HF 14 kJ/mol (43%) too weakly, and a water 4 kJ/mol (16%) too strongly, which by itself makes the side with HF too high.", "smiles": "F + O[SiH](O)[SiH3] >> O[SiH](O)F + [SiH4]", "free_energy_at_25_C_kJ_per_mol": {"ωB97M-V": -168.2, "PBE0-D3(BJ)": -146.7, "r²SCAN-D4": -164.7, "LC-ωPBE-D3(BJ)": -153.0, "CCSD(T)": -164.0, "ωB97M-V in C-PCM": -169.7}, "energy_without_thermal_terms_by_ωB97M-V_kJ_per_mol": -161.4}, "starts_in_the_search": 8977, "series": ["Si–SiH₃, with H or OH on the centre, in which what changes is the number of OH groups on the centre", "SiH(OH)₂–SiH₃ with each etchant"], "structures_ang": {"the separate cluster": ["O -0.580 -1.739 -0.447", "Si -0.658 -0.163 0.062", "O -0.784 -0.036 1.710", "Si 1.394 0.815 -0.506", "H -1.400 -2.255 -0.507", "H -1.851 0.473 -0.554", "H -1.647 -0.178 2.130", "H 1.439 2.221 -0.027", "H 2.509 0.057 0.121", "H 1.578 0.806 -1.981"], "the reactants' complex": ["O -2.120 -0.820 0.071", "Si -0.901 -1.913 -0.054", "O 0.430 -1.480 0.835", "Si -0.278 -2.251 -2.303", "F -1.602 1.598 -0.478", "N -0.189 2.251 1.655", "O -0.013 -0.129 3.185", "O 0.565 1.755 -1.887", "O 2.118 0.227 -0.279", "H -1.936 0.141 -0.182", "H -1.415 -3.159 0.565", "H 1.091 -0.855 0.411", "H 0.013 -0.966 -2.992", "H 0.931 -3.113 -2.406", "H -1.382 -2.923 -3.045", "H -0.786 2.015 0.809", "H 0.747 2.532 1.345", "H -0.107 1.415 2.279", "H -0.610 3.027 2.176", "H 0.768 -0.197 3.755", "H 0.183 -0.705 2.407", "H 0.428 1.288 -2.724", "H -0.310 1.693 -1.408", "H 1.591 0.787 -0.911", "H 2.784 -0.217 -0.825"], "saddle 1": ["O 0.975 -1.071 -0.814", "Si -0.270 -0.809 -1.921", "O 0.578 -1.104 -3.361", "Si -0.972 1.384 -2.325", "F -1.406 -0.238 -0.058", "N 0.022 1.393 1.536", "O 0.214 -0.615 3.572", "O -1.402 -2.019 1.855", "O 2.435 1.198 -0.048", "H 0.663 -1.188 0.097", "H -1.276 -1.895 -1.879", "H 0.957 -1.990 -3.466", "H -0.489 2.320 -1.274", "H -0.489 1.920 -3.631", "H -2.459 1.461 -2.353", "H -0.630 0.862 0.905", "H 0.171 0.814 2.389", "H -0.371 2.305 1.784", "H 0.926 1.512 1.037", "H 1.093 -1.022 3.612", "H -0.321 -1.214 2.992", "H -1.038 -2.838 1.488", "H -1.447 -1.385 1.088", "H 2.032 0.392 -0.444", "H 2.505 1.828 -0.781"], "intermediate 1": ["O -0.533 2.150 -1.452", "Si 0.822 1.727 -0.404", "O -0.184 1.597 0.969", "Si 1.411 -0.134 -1.729", "F 2.227 1.166 0.669", "N -2.029 -0.509 0.711", "O -0.195 -2.563 1.379", "O -2.371 0.244 -2.015", "O 1.973 -1.056 2.169", "H -0.999 2.965 -1.204", "H 1.529 3.029 -0.535", "H 0.309 1.414 1.783", "H 1.294 -1.408 -0.964", "H 0.616 -0.315 -2.978", "H 2.839 -0.034 -2.151", "H -2.256 -0.456 -0.304", "H -1.463 0.338 0.938", "H -1.445 -1.349 0.927", "H -2.890 -0.527 1.265", "H -0.448 -3.088 2.153", "H 0.597 -2.044 1.667", "H -1.696 0.963 -1.875", "H -2.015 -0.300 -2.733", "H 2.803 -1.552 2.104", "H 2.108 -0.257 1.606"], "saddle 2": ["O 2.005 -0.258 -0.400", "Si 1.498 -0.890 1.051", "O -0.109 -0.810 1.365", "Si 1.602 2.147 1.927", "F 1.586 -2.481 0.625", "N -1.517 -2.296 -0.621", "O -1.846 1.034 -1.804", "O 0.129 -0.808 -2.379", "O -1.611 1.318 0.905", "H 2.089 0.711 -0.309", "H 2.407 -0.876 2.200", "H -0.625 0.041 1.248", "H 0.438 3.129 1.751", "H 2.723 3.180 1.950", "H 1.465 1.959 3.432", "H -0.976 -1.903 -1.422", "H -1.128 -1.872 0.248", "H -2.509 -2.053 -0.717", "H -1.692 1.280 -0.083", "H -1.120 0.437 -2.100", "H -1.715 1.858 -2.298", "H 0.480 -1.015 -3.258", "H 0.905 -0.614 -1.804", "H -1.061 2.101 1.084", "H -1.418 -3.317 -0.591"], "intermediate 2": ["O 1.748 0.054 -0.192", "Si 2.010 -0.242 1.390", "O 0.751 0.094 2.350", "Si 0.872 3.143 -0.828", "F 2.321 -1.834 1.421", "N -0.091 -1.633 -1.606", "O -1.553 0.749 -1.025", "O -1.682 -0.451 1.409", "O -1.003 -3.027 0.683", "H 1.349 0.955 -0.449", "H 3.198 0.420 1.940", "H -0.181 -0.093 2.041", "H 1.762 3.696 -1.930", "H 1.552 3.806 0.361", "H -0.290 4.113 -0.979", "H 0.063 -2.111 -2.499", "H 0.780 -1.183 -1.269", "H -0.792 -0.877 -1.702", "H -1.359 -2.181 1.040", "H -2.289 1.271 -1.380", "H -0.781 1.376 -0.977", "H -1.748 0.033 0.546", "H -2.441 -0.169 1.942", "H -1.773 -3.607 0.584", "H -0.423 -2.301 -0.873"], "saddle 3": ["O 0.857 -0.976 1.513", "Si -0.236 -0.036 2.290", "O -1.218 0.795 1.321", "Si -3.114 -0.660 -0.638", "F -1.138 -1.028 3.215", "N 1.630 0.682 -1.493", "O -0.146 2.603 -0.438", "O 3.321 0.139 0.761", "O 0.287 -1.832 -0.980", "H 0.630 -1.358 0.622", "H 0.504 0.823 3.223", "H -1.942 0.258 0.617", "H -2.414 -1.716 -1.490", "H -3.813 0.098 -1.748", "H -4.265 -1.508 -0.135", "H 2.380 0.602 -0.774", "H 0.965 1.438 -1.204", "H 2.034 0.894 -2.410", "H 1.127 -0.224 -1.522", "H -0.583 2.004 0.217", "H -0.861 2.910 -1.016", "H 3.531 0.898 1.326", "H 2.526 -0.269 1.169", "H -0.675 -1.837 -1.156", "H 0.612 -2.699 -1.269"], "the products' complex": ["O -0.274 -1.142 1.360", "Si -1.318 0.030 1.574", "O -1.206 1.285 0.519", "Si 1.574 2.907 1.505", "F -2.845 -0.557 1.396", "N 1.794 -0.770 -0.260", "O -0.051 0.684 -1.879", "O -1.430 -1.538 -2.553", "O -0.899 -3.050 -0.360", "H -0.705 -2.359 0.343", "H -1.345 0.629 2.923", "H 1.641 1.504 1.979", "H 2.815 3.612 1.918", "H 0.407 3.592 2.110", "H 1.474 2.935 0.026", "H 1.013 -0.941 0.465", "H 1.384 -0.169 -1.001", "H 2.596 -0.301 0.170", "H 2.104 -1.656 -0.669", "H -0.013 1.329 -2.601", "H -0.800 1.123 -0.370", "H -0.582 -0.086 -2.216", "H -2.386 -1.385 -2.594", "H -1.653 -3.557 -0.024", "H -1.294 -2.120 -1.759"], "saddle 4": ["O 1.014 -0.714 0.425", "Si 1.244 -1.135 -1.139", "O 0.117 -0.570 -2.219", "Si 2.451 1.779 -1.631", "F 0.735 -2.694 -1.069", "N -2.530 -0.960 -1.171", "O -1.477 -1.368 1.428", "O 0.693 1.682 1.506", "O -1.517 0.937 2.962", "H 0.991 0.235 0.743", "H 2.631 -1.301 -1.583", "H 0.342 0.365 -2.413", "H 3.469 1.686 -0.498", "H 2.128 3.263 -1.487", "H 3.450 1.898 -2.780", "H -1.652 -0.765 -1.698", "H -3.153 -0.146 -1.217", "H -3.006 -1.772 -1.579", "H -1.588 0.056 2.523", "H -0.535 -1.271 1.146", "H -1.542 -2.246 1.834", "H 1.431 1.972 2.063", "H -0.052 1.488 2.128", "H -1.365 0.742 3.899", "H -2.275 -1.159 -0.175"]}, "run_times": ["search by a learned potential (OrbMol-v2) plus a model of solvation (25 atoms): 528 s on 32 vCPUs (AMD EPYC).", "convergence of saddles, with the descents to their ends, by B3LYP-D4 in C-PCM water, in PySCF, 4 runs (25 atoms): 388 to 751 s each on 8 vCPUs (AMD EPYC, Intel Xeon).", "relaxation of the lowest candidates by B3LYP-D4 in C-PCM water, in PySCF, 4 runs (25 atoms): 271 to 407 s each on 8 vCPUs (AMD EPYC, Intel Xeon).", "vibrations by B3LYP-D4 in C-PCM water, in PySCF, 8 runs (25 atoms): 551 to 1,065 s each on 16 vCPUs (AMD EPYC, Intel Xeon).", "search by a learned potential (OrbMol-v2) plus a model of solvation, 4 runs (2 to 10 atoms): 11 to 215 s each on 4 vCPUs (AMD EPYC).", "relaxation of the lowest candidates by B3LYP-D4 in C-PCM water, in PySCF, 5 runs (2 to 15 atoms): 12 to 152 s each on 4 vCPUs (AMD EPYC).", "vibrations by B3LYP-D4 in C-PCM water, in PySCF, 5 runs (2 to 15 atoms): 7 to 250 s each on 4 vCPUs (AMD EPYC).", "search by a learned potential (OrbMol-v2) plus a model of solvation (15 atoms): 397 s on 16 vCPUs (AMD EPYC).", "def2-TZVPD single points in PySCF, in four functionals in SMD water, and in ωB97M-V also in C-PCM and a vacuum, 13 runs (2 to 25 atoms): 11 to 961 s each on 4 vCPUs (AMD EPYC, Intel Xeon).", "ωB97M-V/def2-QZVPPD single point in SMD water, in PySCF, 8 runs (25 atoms): 341 to 590 s each on 8 vCPUs (AMD EPYC).", "ωB97M-V/def2-QZVPPD single point in SMD water, in PySCF, 2 runs (10 to 15 atoms): 52 to 106 s each on 4 vCPUs (AMD EPYC)."]}